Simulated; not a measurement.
{"property": "capture of carriers at a defect's level", "host": "bixbyite In₂O₃", "formula": "In2O3", "space_group": "Ia-3", "defect": "Ga on a site of In next to N on a site of O", "symbol": "Ga_In–N_O", "level": "(+1/0)", "lies_on": "site 2 of In's 2 kinds (6 O at a mean 2.19 Å in the crystal)", "method": "Every value is calculated by DFT, and not measured, in our plane-wave PAW DFT code. Each is under its method's name: the screened hybrid HSE06; DD-r²SCAN, which is r²SCAN with a share of 1/ε∞ = 0.232 of unscreened exact exchange; the middle-range hybrid HISS; or plain r²SCAN, whose gap is too narrow. The cell has 160 sites, on r²SCAN's lattice, with one mean-value k-point and smooth cutoffs centred on 510 eV (HSE06 and HISS) and 540 eV (DD-r²SCAN and r²SCAN). Each charge's start came from a search of many sites, shapes and spins in r²SCAN and HSE06, on an earlier build. HSE06 relaxed those starts. To find two states that a downhill path joins, one charge's structure is then given the other charge and relaxed. Each method relaxed both states at those spins, and followed each along the line through the minima, with closed shells kept unpolarised. Lower electronic states were searched for at both minima's structures, and not at the other points. The points take a looser SCF tolerance than the default, which moved a test's energy by under 0.2 meV. Where the carrier leaves its orbital on the defect, the difference of the two curves is extended as a straight line. Levels have Kumagai and Oba's correction (Phys. Rev. B 89, 195205), and count from that method's own band edges. The ions beyond the cell are added, as a second vibration that a point charge displaces, to the relaxation energies, Huang–Rhys factors, light, barriers and cross-sections. Cross-sections follow Alkauskas, Yan and Van de Walle (Phys. Rev. B 90, 075202), on each method's anharmonic curves. All take HSE06's electron–phonon coupling with the bands within 26 meV of the edge, uncorrected for the cell's charge, and a point charge's Sommerfeld factor at HSE06's harmonic mean mass. That analysis is by our own code. There is no spin–orbit coupling, dispersion term, vibrational entropy or narrowing of the gap by vibrations.", "lab_check": {"result": "This kind missed most of the marks that were set before it was compared with measurements. Only its levels passed. The figures are HSE06's, mostly for Si, Ge and GaN, and no gate oxide or silicon nitride was checked.", "levels": "Passed in HSE06 and DD-r²SCAN, and missed in the other two. 55 of 57 were found, and missed by 0.13 eV on average (10% of the gap), and by up to 0.67. DD-r²SCAN's missed by 0.13, HISS's by 0.18 and r²SCAN's by 0.28. Differences within a host missed by 0.14 eV, which is 90% of their mean size, though those over 0.2 eV had the right sign in 93% of pairs. The only three in oxides (Ga₂O₃ and ZnO) were all about 0.4 eV too shallow (34 to 71% of their depth). HSE06's gaps of GaN and AlN are 8% too narrow, and the other hybrids' 5 to 16% too wide. Oxides' gaps may be further off.", "relaxation_energies": "Missed. 20 were too large by 0.17 eV on average (53% of the measured mean), as an offset and not a factor, and the other hybrids' were larger still. In GaN about 0.07 eV of that comes from how the measured ones are defined. Changes within a host were good to 28%, and those over 0.1 eV had the right sign in 96% of pairs. Ten phonon energies were 37% too low, largely as they leave out the ions beyond the cell.", "light": "Missed. All 16 energies were too low, by 0.45 eV on average (17%; DD-r²SCAN's missed by 12% and HISS's by 11%) and by up to 1.3 in ZnO, though changes over 0.2 eV within a host all had the right sign. Ten widths in GaN were within 11% on average, but their order was unreliable.", "cross_sections": "Missed badly. 30 of 44 got a value. The 16 that release under three times their relaxation energy were off by a median factor of 10, and by up to 10⁵. The other 14 were off by a median factor of about 6,000, and by up to 10¹⁰ or more, nearly all too low, as were all 7 at attractive centres.", "barriers": "Missed. The cross-sections' own had a value for only 11, which missed by 0.02 eV on average, or as much as their size. Of the 16 classical barriers on the curves, 8 were under 0.1 eV, and the rest were 0.12 to 2.3 eV. So a high barrier or a small cross-section here doesn't show that the real capture is slow."}, "known_error": "A random sample, of 69 levels of 25 defects, was repeated in HSE06 in a cell about twice as large, at one k-point. In gaps over 2 eV the levels moved by 0.3% of the gap on average, the relaxation energies by 1.5% of their mean and the barriers by 5% of theirs. In narrower gaps those were 1.3%, 7% and 27%, the last mostly in a few cases. Cross-sections typically moved under twofold, but at worst by over 10⁵ (in Ge). By the later, fuller set of those repeats, about one in nine distances between the minima, and one in seven Huang–Rhys factors, moved by 10% or more. Searching 26 crossings in all coordinates changed their barriers by about 20% of their mean, and lowered 5 by over 0.1 eV. In a small cell, VASP's HSE06 repeated 172 sums of the two relaxation energies to 0.3% of their mean in the wider gaps, and to 0.5% in the narrower. In one more it ended in another electronic state, and was 55% higher. A barrier that rests on an extended curve is rough. Searching 61 defects again, with three times the random moves, found a lower state at 7 of their 183 stable charges (4%).", "definitions": "Q is the mass-weighted distance along the straight line from the higher charge's minimum (x = 0) to the lower's (x = 1). A charge's relaxation energy is its energy at the other's structure above its own minimum. Its phonon energy is from the cell's curvature along Q about that minimum, and its Huang–Rhys factor counts the phonons in its relaxation. A barrier on the curves is the least classical energy at which the two states meet, with the carrier at its band's edge. Tunnelling or a crossing off the line can make a real activation energy far lower, and a repulsive centre's field adds to it. Marcus's is (released − λ)²/4λ, for the mean relaxation energy λ, where the two are within twofold. A capture is inverted if it releases more than the final charge's relaxation energy. Light's energies are vertical ones, between the level and that band's edge. They're given where they lie in the gap and both charges keep the carrier on the defect, and don't show that it glows. A width is at half height, for a Gaussian. It takes one vibration along the line for all those in the cell, and so is narrower than they would give wherever soft and stiff ones both take part. A cross-section is for direct capture by many phonons alone, into one final structure, and is the coefficient over √(3kT/m), with the density-of-states mass. It leaves out capture through excited or hydrogen-like states, other vibrations, Auger capture and light, so a real one can be far larger. The carrier is taken to be in its band, though many oxides trap holes by themselves. A host's atom between the sites, with an empty site beside it, has sometimes just swung aside by about 1 Å, with its bonds whole. A small v is a vacancy.", "notes_with_values_in_HSE06_unless_they_name_another_method": ["In this host HSE06 traps a hole with no defect, about 0.12 eV from its band's edge. So a defect binds one only by as much as its level is deeper than that.", "Some of these results are doubtful; see the notes after them."], "band_gap_eV": {"HSE06": 2.6, "DD-r²SCAN": 3.52, "HISS": 3.55, "r²SCAN": 1.67}, "level_above_valence_band_eV": {"HSE06": 1.07, "DD-r²SCAN": 1.33, "HISS": 1.47, "r²SCAN": 0.2}, "distance_between_the_minima_u½Å": {"HSE06": 5.98, "DD-r²SCAN": 5.74, "HISS": 6.08, "r²SCAN": 5.61}, "longest_move_of_an_atom_Å": {"HSE06": 0.64, "DD-r²SCAN": 0.68, "HISS": 0.72, "r²SCAN": 0.63}, "part_of_each_relaxation_energy_from_ions_beyond_the_cell_eV": 0.22, "states": [{"charge": 1, "net_spin_μB": 0, "structure_in_HSE06": "One N lies 0.78 Å from a 4-fold site of O, with 1 O at 1.61 Å, 1 Ga at 1.91 Å and 2 In at 2.36 to 2.38 Å. One Ga lies 0.35 Å from a 6-fold site of In, with 5 O at 1.87 to 2.36 Å and 1 N at 1.91 Å. Those two atoms are 1.91 Å apart.", "relaxation_energy_eV": {"HSE06": 1.47, "DD-r²SCAN": 1.57, "HISS": 1.81, "r²SCAN": 0.81}, "phonon_energy_meV": {"HSE06": 39, "DD-r²SCAN": 39, "HISS": 45, "r²SCAN": 31}, "Huang_Rhys_factor": {"HSE06": 35.0, "DD-r²SCAN": 37.0, "HISS": 38.0, "r²SCAN": 22.0}}, {"charge": 0, "net_spin_μB": 1, "structure_in_HSE06": "One N lies 0.30 Å from a 4-fold site of O, with 1 Ga at 2.01 Å, 3 In at 2.18 to 2.49 Å and 2 O at 2.69 to 2.74 Å. One Ga lies on a 6-fold site of In, with 5 O at 1.97 to 2.30 Å and 1 N at 2.01 Å. Those two atoms are 2.01 Å apart.", "relaxation_is_a_rough_one_from_an_extended_curve_in": "HSE06, DD-r²SCAN, HISS and r²SCAN", "relaxation_energy_eV": {"HSE06": 3.8, "DD-r²SCAN": 4.03, "HISS": 4.6, "r²SCAN": 3.1}, "phonon_energy_meV": {"HSE06": 33, "DD-r²SCAN": 34, "HISS": 37, "r²SCAN": 30}, "Huang_Rhys_factor": {"HSE06": 110.0, "DD-r²SCAN": 110.0, "HISS": 120.0, "r²SCAN": 98.0}}], "electron_capture": {"reaction": "Ga_In–N_O(+1) + e⁻ → Ga_In–N_O(0)", "centre": "attractive", "energy_released_eV": {"HSE06": 1.53, "DD-r²SCAN": 2.19, "HISS": 2.08, "r²SCAN": 1.47}, "barrier_rests_on_an_extended_curve_in": "DD-r²SCAN, HISS and r²SCAN", "no_cross_section": "No usable electron–phonon coupling was obtained."}, "hole_capture": {"reaction": "Ga_In–N_O(0) + h⁺ → Ga_In–N_O(+1)", "centre": "neutral", "energy_released_eV": {"HSE06": 1.07, "DD-r²SCAN": 1.33, "HISS": 1.47, "r²SCAN": 0.2}, "barrier_on_the_curves_eV": {"DD-r²SCAN": 0.04, "HISS": 0.07}, "no_cross_section": "No usable electron–phonon coupling was obtained."}, "agreement_between_methods": {"the_level_lies": {"in the gap's lower half": "HSE06, DD-r²SCAN, HISS and r²SCAN"}, "the_lower_barrier_on_the_curves_is": {"the hole's": "HSE06, DD-r²SCAN and HISS", "the electron's": "r²SCAN"}, "the_electron's_capture_is": {"not inverted": "HSE06, DD-r²SCAN, HISS and r²SCAN"}, "the_hole's_capture_is": {"not inverted": "HSE06, DD-r²SCAN, HISS and r²SCAN"}, "range_of_λ_among_the_hybrids_as_percent_of_its_mean": 20}, "atoms_in_HSE06": {"orbital_that_takes_the_carrier": "By Löwdin's projections at x = 0.5 and one k-point, which can make like atoms differ, it has 55% on N1 (mostly p) and 24% on O1 (mostly p), and 1% on the half of the atoms that is furthest from the defect.", "bonds_and_near_distances_that_change_most_Å_from_+1_to_0": ["O1–N1 1.607 → 2.694", "In5–O1 2.824 → 2.177", "In3–N1 2.661 → 2.252", "In1–N1 2.364 → 2.182", "In4–O1 2.328 → 2.200", "O1–Ga1 2.362 → 2.246"], "columns": "atom | place at x = 0, in Å from the defect's middle | move to x = 1, in Å | moments at x = 0 and 1, in μB | Bader charges likewise", "nearest_atoms": ["N1 | -0.39 0.76 0.43 | -0.02 -0.12 0.63 | 0.00 0.74 | -0.98 -1.19", "Ga1 | 0.39 -0.76 -0.43 | -0.17 0.20 0.02 | 0.00 0.01 | 1.95 1.95", "O1 | -0.85 1.15 -1.06 | -0.23 -0.27 -0.47 | 0.00 0.07 | -0.96 -1.29", "O2 | 1.69 -1.57 0.65 | -0.07 0.08 -0.01 | 0.00 0.01 | -1.33 -1.32", "O3 | -0.52 -1.74 -1.85 | -0.01 -0.04 0.01 | 0.00 0.00 | -1.31 -1.32", "O4 | 1.66 0.30 -1.53 | -0.06 0.07 0.05 | 0.00 0.00 | -1.32 -1.32", "O5 | -1.02 -2.01 0.79 | -0.06 0.00 0.01 | 0.00 0.00 | -1.31 -1.32", "In1 | 0.48 2.33 1.97 | 0.01 0.01 0.13 | 0.00 0.01 | 1.92 1.92", "In2 | -2.25 2.19 0.02 | 0.15 -0.15 -0.13 | 0.00 0.04 | 1.96 1.94", "In3 | -2.07 -0.58 2.00 | 0.04 0.04 0.08 | 0.00 0.02 | 1.93 1.93", "O6 | 1.51 0.79 3.01 | 0.09 0.01 0.11 | 0.00 0.03 | -1.31 -1.31", "In4 | 0.53 1.65 -2.87 | -0.07 -0.01 -0.04 | 0.00 0.00 | 1.98 1.97", "In5 | -2.06 -0.61 -2.91 | 0.02 0.08 0.02 | 0.00 0.00 | 1.95 1.97"]}, "curves_in_HSE06": {"columns": "x | Q in u½Å | the cell's energy in eV above its own minimum, of Ga_In–N_O(+1) | of Ga_In–N_O(0). Brackets mark a point that the curve leaves out, as one charge's electrons are changing their state there or before it, and a dash one that wasn't obtained.", "points": ["-0.44 | -2.65 | 2.651 | (4.312)", "-0.36 | -2.14 | 1.459 | (3.434)", "-0.26 | -1.55 | 0.630 | (2.603)", "-0.20 | -1.17 | 0.314 | (2.288)", "0.00 | 0.00 | 0.000 | (1.972)", "0.17 | 1.00 | 0.118 | (2.072)", "0.33 | 1.99 | 0.360 | 1.769", "0.50 | 2.99 | 0.628 | 1.015", "0.67 | 3.98 | 0.870 | 0.463", "0.83 | 4.98 | 1.071 | 0.121", "1.00 | 5.98 | 1.251 | 0.000", "1.18 | 7.06 | 1.575 | 0.164", "1.34 | 8.02 | 2.113 | 0.631", "1.49 | 8.93 | 2.961 | 1.438", "1.64 | 9.81 | 4.196 | 2.649"]}, "host_crystal": {"primitive_cell_Å": ["5.0785 5.0785 5.0785", "5.0785 -5.0785 -5.0785", "-5.0785 5.0785 -5.0785"], "supercell_matrix": [[-1, 1, 0], [-1, -1, -2], [-1, -2, -1]], "nearest_image_Å": 14.4, "means_over_directions_in_r²SCAN": {"optical_permittivity": 4.31, "static_permittivity": 10.5, "mean_longitudinal_optical_phonon_meV": 70}, "masses_of_one_band_and_valley_in_HSE06": {"electron": {"density_of_states": 0.22, "harmonic_mean": 0.22}, "hole": {"density_of_states": 5.0, "harmonic_mean": 4.4}}}, "notes_on_the_results": {"notes_with_values_in_HSE06_unless_they_name_another_method": ["This Ga_In–N_O(+1) lies 0.88 eV above the lowest that was found at that charge, and so is metastable. The level between the two charges' lowest states is at 1.95 eV from the valence band's edge.", "At the other charge's structure Ga_In–N_O(+1) has a lower electronic state than the one whose values are given: by 0.74 eV in HSE06 (net spin 2 μB), 1.01 eV in DD-r²SCAN (net spin 2 μB), 0.98 eV in HISS (net spin 2 μB) and 0.55 eV in r²SCAN (net spin 2 μB).", "In HSE06, DD-r²SCAN, HISS and r²SCAN an atom moves by over 0.6 Å, so one straight vibration describes the change only roughly."]}, "run_times": ["HSE06 relaxation and search for lower electronic states in our DFT code, 4 runs (160 atoms): 25 to 42 s each on one H100.", "HSE06 in our DFT code: both charges' relaxations, the points of both curves, and the searches for lower electronic states (160 atoms): 335 s on one H100.", "HSE06 relaxation of the perfect supercell, and band edges in the primitive cell, in our DFT code (160 atoms): 18 s on one H200.", "DD-r²SCAN in our DFT code: both charges' relaxations, the points of both curves, and the searches for lower electronic states (160 atoms): 487 s on one H100.", "DD-r²SCAN relaxation of the perfect supercell, and band edges in the primitive cell, in our DFT code (160 atoms): 17 s on one H100.", "HISS in our DFT code: both charges' relaxations, the points of both curves, and the searches for lower electronic states (160 atoms): 401 s on one H100.", "HISS relaxation of the perfect supercell, and band edges in the primitive cell, in our DFT code (160 atoms): 38 s on one H200.", "r²SCAN in our DFT code: both charges' relaxations, the points of both curves, and the searches for lower electronic states (160 atoms): 1,628 s on 32 vCPUs (AMD EPYC 9755).", "r²SCAN relaxation of the perfect supercell, and band edges in the primitive cell, in our DFT code (160 atoms): 28 s on 32 vCPUs (AMD EPYC)."]}